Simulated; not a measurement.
{"film": "amorphous In–Ga oxide (In:Ga = 2:1)", "defect": "one added H", "method": "Plane-wave PAW DFT in VASP 6.6.1, with the potentials In_d, Ga_d_GW, Zn, O and H, at 450 eV, in a periodic amorphous cell of about 72 metal atoms, made self-consistent at the one k-point (¼, ¼, ¼). Each run begins with a rough one in PBEsol, which in a charged cell gives a BRMIX warning, as it starts from neutral atoms. Every run is a single point at a structure that r²SCAN relaxed in our DFT code, in a cell that a learned potential had quenched. A defect's structure is a minimum from a search about one site. It needn't be the lowest there, nor its charge the stable one. The cell has one defect for about 100 O, and a uniform background cancels any charge. Its O are matched to the perfect film's by the least movement, which also names any vacant site, and a distance from the defect is from the nearest of that site and its H. r²SCAN and LAK are meta-GGAs, and HSE06 is a screened hybrid. A quadrupole coupling, as NMR sees it, is C_Q = eQV_zz/h, where V_zz is the largest principal value in size of the electric field gradient at the nucleus, with the atoms at rest and no spin. η is that tensor's asymmetry, from 0 to 1, and near 1 the sign of C_Q means little. Q is 2.85783 for ²H, −25.58 for ¹⁷O, 772 for ¹¹⁵In, 107 for ⁷¹Ga and 122 for ⁶⁷Zn, in mb (Pyykkö, Mol. Phys. 116, 1328, 2018), the last good to 8%. The cores are frozen, so their polarisation is left out. The atoms described are any H, any hydroxyl's O, the nearest metal to any H on metal and, where electrons are trapped, the nearby metal or pair of metals whose spheres gain most s electrons in r²SCAN. Beside an H, those must also match the metals that hold the electrons in our DFT code. If that leaves no O or no metal, the most changed one is added, which is that within 4 Å whose 1s level the defect moves most, up or down. In, Ga and Zn count as bonded to O within 2.65, 2.35 and 2.5 Å, and to H within 2.45, 2.2 and 2.25, and H to O within 1.3.", "film's_making": "The film is modelled by 8 cubic, periodic and stoichiometric cells of 180 atoms, with no surface and no hydrogen of their own. A learned potential cooled each from a melt, at 10 K/ps from 1,900 to 700 K, at no pressure. r²SCAN relaxed the cells to zero pressure, though a cube keeps a shear stress of about 1 GPa, and aged them: it put a vacancy (neutral, and +2) or a proton at each O, or a hydride beside each metal atom, relaxed, undid that and relaxed again, and kept any form that was over 0.04 eV lower with no O–O or metal–metal bond. A wider search can still find lower ones. A sputtered or ALD film isn't made so, and its structure may differ.", "known_errors": "Against PySCF's r²SCAN with all electrons in 11 small molecules, the gradients at In, Ga and Zn were on average 10 to 12% too small with the usual potentials, and 2 to 4% with semicore ones, which free the next s and p shells. With either they were about 4% too small at O, and 3% too large at H. In four cells of amorphous InGaZnO₄, semicore potentials raised In's by 10%, Ga's by 9% and Zn's by 4%. No value here is corrected for that. In five defects' cells with the usual potentials, a cutoff of 600 eV or four k-points moved an element's in r²SCAN by under 1% on average. No larger cell was tried, and no second code has repeated a film.", "lab_check": "Against seven measured couplings of Zn, Ga and O in crystalline oxides and hydroxides, r²SCAN's median miss was 20%, which misses our bar of 15%, LAK's 20% and HSE06's 18%. r²SCAN's were 20 to 26% too small at three Ga, 43% at the one Zn, and up to 17% too large at three O. With semicore potentials, which we tried afterwards, its median miss was 18%. We found none at In or H, or in a film.", "series": "Quadrupole couplings: added H atoms in amorphous In–Ga oxide (In:Ga = 2:1)", "cell": {"name": "cell 1, site 134", "atoms_with_no_defect": "In48 Ga24 O108", "side_Å": 13.25, "film's_density_g/cm³": 6.44}, "charge": "−1", "hydrogen_is": "H on metal", "atoms_within_4_Å_of_the_defect_or_described_below,_by_their_numbers_in_this_cell,_xyz_in_Å": "H 180: 0.00 0.00 0.00; In 12: -1.42 1.22 -0.12; In 33: 1.60 -0.81 0.68; O 137: 0.06 -2.08 1.61; O 90: 2.35 1.15 0.66; O 76: 0.13 2.70 0.09; O 130: -1.04 -2.12 -1.32; O 144: -2.61 -0.09 1.02; In 0: -1.87 -2.05 0.58; O 77: 1.47 0.36 -2.46; In 6: 1.72 2.09 -1.25; O 92: -1.77 1.06 -2.21; O 100: 2.11 -2.11 -0.84; O 104: -0.20 0.74 3.06; In 46: 0.93 2.31 2.16; In 47: -2.22 -1.04 -2.68; O 150: 2.51 -1.00 2.64; O 73: -2.39 2.96 0.41; In 19: 0.56 -1.17 3.63; In 15: 0.47 -3.50 -1.78", "about_this_form": ["This form came from a search for H on metal, which usually isn't the lowest at this charge: in r²SCAN a hydroxyl beside a metal–metal bond is often lower.", "The film doesn't go back once this defect is undone, so its changes include a lasting rearrangement."], "nuclei": [{"nucleus": "²H of atom 180", "is": "an H on metal", "neighbours_(and_how_many_O_each_metal_has)": "In at 1.88 Å (4 O), In at 1.92 Å (4 O); nearest O at 2.64 and 2.70 Å", "C_Q_MHz": {"r²SCAN": 0.07, "LAK": 0.072, "HSE06": 0.072}, "η": {"r²SCAN": 0.09, "LAK": 0.11, "HSE06": 0.08}}, {"nucleus": "¹⁷O of atom 73", "is": "the most changed O within 4 Å", "neighbours_(and_how_many_O_each_metal_has)": "Ga at 1.94 Å (5 O), In at 2.01 Å (5 O), In at 2.06 Å (4 O)", "from_the_defect_Å": 3.83, "in_the_perfect_film": "Ga at 1.86 Å (4 O), In at 2.06 Å (4 O), In at 2.13 Å (5 O)", "moved_from_there_Å": 0.28, "in_the_perfect_film_in_r²SCAN": {"C_Q_MHz": 5.79, "η": 0.42}, "C_Q_MHz": {"r²SCAN": 4.59, "LAK": 4.14, "HSE06": 4.84}, "η": {"r²SCAN": 0.64, "LAK": 0.69, "HSE06": 0.62}}, {"nucleus": "¹¹⁵In of atom 12", "is": "the nearest metal to an H on metal", "neighbours": "O at 2.06, 2.10, 2.12 and 2.15 Å; H at 1.88 Å; nearest metal Ga at 3.18 Å", "from_the_defect_Å": 1.88, "in_the_perfect_film": "O at 2.04, 2.06, 2.07 and 2.07 Å; nearest metal In at 3.33 Å", "moved_from_there_Å": 0.13, "in_the_perfect_film_in_r²SCAN": {"C_Q_MHz": 105, "η": 0.97}, "C_Q_MHz": {"r²SCAN": 191, "LAK": 189, "HSE06": 199}, "η": {"r²SCAN": 0.61, "LAK": 0.62, "HSE06": 0.59}}], "other_atoms_within_4_Å": {"columns": "the atom (and its neighbours), its distance from the defect in Å, C_Q in MHz in the perfect film in r²SCAN, the same here in r²SCAN, LAK and HSE06, and η here in r²SCAN", "rows": ["In 33 (4 O and 1 H, was 5 O) 1.92 195 -143 -141 -152 0.61", "O 137 (In4) 2.64 2.57 2.46 2.29 2.60 0.49", "O 90 (In4) 2.70 2.77 2.59 2.41 2.69 0.87", "O 76 (In3Ga, was In4) 2.70 -1.30 -1.80 -1.68 -1.90 0.83", "O 130 (In3) 2.70 4.34 5.69 5.26 5.98 0.26", "O 144 (In2Ga) 2.80 3.86 3.54 3.28 3.71 0.56", "In 0 (6 O) 2.84 -263 -274 -273 -289 0.34", "O 77 (In3) 2.89 5.03 5.16 4.74 5.46 0.32", "In 6 (5 O) 2.99 241 -129 -126 -138 0.29", "O 92 (In2Ga) 3.02 4.55 4.08 3.82 4.27 0.66", "O 100 (In4) 3.10 -2.38 -2.48 -2.34 -2.60 0.73", "O 104 (In2Ga) 3.15 4.99 5.12 4.84 5.30 0.77", "In 46 (6 O, was 5 O) 3.30 -269 -176 -176 -186 0.68", "In 47 (6 O) 3.63 205 -163 -162 -172 0.87", "O 150 (In4) 3.78 -2.20 -2.33 -2.17 -2.47 0.85", "In 19 (6 O) 3.86 -186 -180 -179 -190 0.82", "In 15 (6 O) 3.95 -150 206 205 217 0.58"]}, "run_times": ["r²SCAN ground state, with core levels and field gradients, in VASP, 2 runs (180 to 181 atoms): 965 to 1,201 s each on 16 vCPUs (AMD EPYC, Intel Xeon).", "LAK ground state, with core levels and field gradients, in VASP (181 atoms): 868 s on 16 vCPUs (AMD EPYC).", "HSE06 ground state, with core levels and field gradients, in VASP (181 atoms): 3,004 s on 16 vCPUs (AMD EPYC)."]}